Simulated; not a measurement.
{"case": "F in place of O at the interface of Au(001) on β-Ga₂O₃(100)", "method": "The results below are calculated by density functional theory, and not measured. Each follows the name of its functional. The learned potential PET-MAD relaxed 88 starting structures. From its lowest, undistorted sites and displacements of the best, r²SCAN in our DFT code (PAW, 500 eV, Gaussian smearing of 0.1 eV) relaxed 19 to 0.02 eV/Å on a shifted 4×4 k-mesh, and gave the listed sites' values on 8×7. The slab has a dipole correction. Its two ends are held, at the distance that PET-MAD's relaxation or else the clean cell gave, unless r²SCAN's stress across it was over 0.3 GPa and so reset that. HSE06, also in our DFT code, ran on the whole cell at r²SCAN's structures. Its value is its difference from r²SCAN on 5×5, added to r²SCAN's. Taking that on 4×4 instead moves the energies and shifts that are given by up to 0.05 eV. Band edges are the bulk crystal's in the same functional, placed in the cell by the potential at its atoms. For the lower density, only each region's lowest site, and any undistorted rival of a distorted one, were relaxed again by r²SCAN in a wider cell, with spin where they had it and values on 3×3. The meshes leave a change of under about 0.03 eV between the densities unresolved. A site has spin only where a moment is given. Nothing has spin–orbit coupling.", "check_against_measurements": "Too few measurements were found to check this method on compounds: r²SCAN missed 5 measured shifts of the barrier, all but one by hydrogen at an unknown density, by 0.06 eV (root mean square), against 0.14 eV for guessing no change. At contacts on Si and Ge the same method failed its checks of both segregation energies and shifts. No measurement tested a segregation or partition energy at a contact on a compound, which site is lowest, the barriers themselves, or any value in HSE06 or at the lower density.", "numerical_checks": "In 24 cases at contacts, r²SCAN single points in VASP came within 0.08 eV of our DFT code's for one segregation energy each and any shift, and a finer k-mesh moved those by up to 0.04 eV. A longer search found no lower site for that energy but for a form of Se in Si that only a dense sheet can take. A slab thinner by a fifth moved four dopants' energies at one contact by up to 0.07 eV from the semiconductor's interior and 0.13 eV from the metal's.", "limits": "This is one ordered interface at 0 K, with one dopant atom in each cell. It has no steps, dislocations, vacancies, clusters or second phases, which can dominate a real sample, and nothing tests whether so much of the dopant would dissolve.", "interface": "Calculated figures here are r²SCAN's, unless another method is named. Au (fcc, space group Fm-3m, with a = 4.12 Å before straining) is laid with its (001) face on β-Ga₂O₃(100), and its [1 1 0] direction along the semiconductor's [0 1 0]. The semiconductor has r²SCAN's own lattice, and the contact is strained to fit it, by +4.2% along that direction and −0.4% across it. This orientation was picked because it fits a small cell, and needn't be the one in which a real film grows. The oxide ends in its (100)B cleavage, between layers of GaO₆ octahedra. The β-Ga₂O₃ ends in a plane of 4 O and 2 Ga. The next plane has 4 Au, and the one over it 4 Au. The two crystals' nearest atoms are 2.77 Å apart. The slab has 22 Å of the semiconductor under 14 Å of the contact. The contact's far face is held on the strained crystal's sites, and is bare. The semiconductor's far face is bare too. The learned potential PET-MAD searched over where the contact begins and how the two lie, with single atoms of Au added or removed, and r²SCAN relaxed 8 of its lowest structures. The lowest of those was taken. Short anneals with that potential then found no lower arrangement of the same atoms. The search may have missed a lower structure, and kept only abrupt ones, so any mixing or further reaction of the two crystals is left out. The structure wasn't compared with a measured one.", "definitions": "The segregation energy is that of the cell with F on the lowest site found at the interface, less that with it on the lowest found in one side's interior, both in place of O. It is negative where the dopant prefers the interface, which reaches from about 5.6 Å under the boundary to 4.4 Å over it. The boundary is the height at which β-Ga₂O₃, below, meets Au. The energies in sites count from that lowest site at the interface. Every cell is neutral and has one dopant, so in an interior too the dopants form a sheet. Its carriers can pass to the other side, 1 to 2 nm away, so that reference isn't a bulk crystal's at a set Fermi level. The shift is the doped cell's barrier for electrons less the clean cell's, from the electrostatic potential at the deep atoms of each side, so that it includes any band bending in the first 1 to 2 nm. The barrier for holes changes by as much the other way. A barrier lies between the Fermi level and a band edge of bulk β-Ga₂O₃, and is negative where the Fermi level is in that band. It wasn't tried in place of Ga or Au or as an interstitial, where it may lie lower.", "warnings": ["Some of these results are doubtful; see the notes after them."], "dopant_density_in_1e14_per_cm2": 2.83, "segregation_energy_eV": {"from the interior of β-Ga₂O₃": {"r2SCAN": -0.96, "HSE06": -0.86}}, "electron_barrier_shift_eV": {"r2SCAN": -0.07, "HSE06": -0.13}, "lowest_site_at_the_interface": {"relaxed_in": "r2SCAN", "place": "the first atomic layer of β-Ga₂O₃", "sort": "in place of O", "height_over_the_boundary_A": -1.5, "neighbours": "2 Ga at 1.88 to 2.14 Å", "replaces_atom": 69}, "barriers_eV": {"r2SCAN": {"clean": {"for electrons": 0.17, "for holes": 2.86}, "doped": {"for electrons": 0.1, "for holes": 2.93}}, "HSE06": {"clean": {"for electrons": 0.49, "for holes": 3.69}, "doped": {"for electrons": 0.36, "for holes": 3.82}}}, "at_a_lower_density_in_r2SCAN": {"dopant_density_in_1e14_per_cm2": 0.71, "segregation_energy_eV": {"from the interior of β-Ga₂O₃": -0.35}, "electron_barrier_shift_eV": -0.01, "neighbours_at_the_interface": "2 Ga at 1.87 to 2.19 Å"}, "sites": [{"relaxed_in": "r2SCAN", "place": "the interior of β-Ga₂O₃", "sort": "in place of O", "height_over_the_boundary_A": -11.3, "neighbours": "3 Ga at 1.93 to 2.13 Å", "replaces_atom": 43, "counts_as_the_interface": false, "energy_eV": {"r2SCAN": 0.96, "HSE06": 0.86}, "raises_the_upper_ends_levels_against_the_lowers_by_eV": {"r2SCAN": 0.55}}, {"relaxed_in": "r2SCAN", "place": "the sixth atomic layer of β-Ga₂O₃", "sort": "in place of O", "height_over_the_boundary_A": -7.4, "neighbours": "3 Ga at 1.92 to 2.14 Å", "replaces_atom": 48, "counts_as_the_interface": false, "energy_eV": {"r2SCAN": 0.88}, "raises_the_upper_ends_levels_against_the_lowers_by_eV": {"r2SCAN": 0.4}}, {"relaxed_in": "r2SCAN", "place": "the fifth atomic layer of β-Ga₂O₃", "sort": "in place of O", "height_over_the_boundary_A": -5.4, "neighbours": "4 Ga at 2.01 to 2.27 Å", "replaces_atom": 64, "counts_as_the_interface": true, "energy_eV": {"r2SCAN": 0.88}, "electron_barrier_shift_eV": {"r2SCAN": null}}, {"relaxed_in": "r2SCAN", "place": "the fifth atomic layer of β-Ga₂O₃", "sort": "in place of O", "height_over_the_boundary_A": -5.3, "neighbours": "3 Ga at 1.97 to 2.14 Å", "replaces_atom": 63, "counts_as_the_interface": true, "energy_eV": {"r2SCAN": 0.68, "HSE06": 0.71}, "electron_barrier_shift_eV": {"r2SCAN": null, "HSE06": null}}, {"relaxed_in": "r2SCAN", "place": "the third atomic layer of β-Ga₂O₃", "sort": "in place of O", "height_over_the_boundary_A": -3.6, "neighbours": "2 Ga at 1.87 Å", "replaces_atom": 65, "largest_move_of_another_atom_A": 0.7, "counts_as_the_interface": true, "energy_eV": {"r2SCAN": 0.33}, "electron_barrier_shift_eV": {"r2SCAN": -0.36}}, {"relaxed_in": "r2SCAN", "place": "the first atomic layer of β-Ga₂O₃", "sort": "in place of O", "height_over_the_boundary_A": -1.5, "neighbours": "2 Ga at 1.88 to 2.14 Å", "replaces_atom": 69, "counts_as_the_interface": true, "energy_eV": {"r2SCAN": 0.0, "HSE06": 0.0}, "electron_barrier_shift_eV": {"r2SCAN": -0.07, "HSE06": -0.13}}], "change_in_an_electrons_potential_energy": {"about": "In r²SCAN, with the dopant on that lowest site: the median over the other atoms in slices of 4 Å, against the deep atoms of β-Ga₂O₃.", "height_over_the_boundary_A": [-22, -18, -14, -10, -6, -2, 2, 6, 10, 14], "eV": [0.01, 0.0, 0.0, 0.01, 0.02, -0.07, 0.03, 0.07, 0.07, 0.07]}, "why_null": ["For a shift in sites: the doped cell has a partly filled band or bent bands, so that the shift depends on where it's read."], "structures": {"about": "Cartesian positions in Å, both relaxed in r²SCAN. The doped one has the lowest site at the interface, and began from PET-MAD's relaxed structure. Atoms count from 1.", "cell": [[-6.0771, 0.0, 0.0], [-3.0385, -5.8078, 0.0], [0.0, 0.0, 51.5767]], "boundary_z": 29.75, "held_atoms": [1, 2, 3, 4, 5, 15, 21, 22, 23, 24, 25, 35, 99, 100, 103, 104, 107, 108, 111, 112], "clean": ["Ga -4.551 -5.758 7.304", "Ga -3.031 -2.862 6.695", "O -4.551 -1.605 6.446", "O -4.551 -4.112 6.426", "O -3.031 -5.745 8.366", "Ga -1.512 -2.852 9.606", "Ga -6.070 -1.423 13.321", "Ga -6.070 -0.034 10.320", "Ga -7.589 -4.256 12.531", "O -4.551 -1.232 10.441", "O -3.031 -3.035 12.441", "O -7.589 -4.463 10.524", "O -3.031 -5.638 12.351", "O -4.551 -1.383 14.358", "O -3.031 -2.885 8.588", "Ga -6.070 -4.334 15.493", "Ga -4.551 -1.515 16.293", "O -3.031 -2.723 16.366", "O -3.031 -0.115 16.470", "O -7.589 -4.374 14.460", "Ga -7.589 -5.758 7.304", "Ga -6.070 -2.861 6.695", "O -1.512 -1.605 6.446", "O -7.589 -4.112 6.426", "O -6.070 -5.745 8.366", "Ga -4.550 -2.852 9.606", "Ga -3.031 -1.423 13.321", "Ga -3.031 -0.034 10.319", "Ga -4.551 -4.256 12.531", "O -1.512 -1.232 10.441", "O -6.070 -3.035 12.441", "O -4.551 -4.463 10.524", "O -6.070 -5.638 12.351", "O -1.512 -1.383 14.358", "O -6.070 -2.885 8.588", "Ga -3.031 -4.334 15.493", "Ga -1.512 -1.515 16.293", "O -6.070 -2.723 16.366", "O -6.070 -0.115 16.470", "O -4.551 -4.374 14.460", "Ga -4.551 -2.887 19.275", "Ga -6.070 -5.708 18.473", "O -7.589 -4.498 18.401", "O -4.551 -1.300 18.295", "O -3.032 -2.847 20.308", "Ga -4.551 -5.799 21.443", "Ga -3.032 -2.970 22.239", "O -7.589 -4.187 22.322", "O -1.512 -1.582 22.418", "O -3.032 -0.032 20.407", "Ga -1.512 -2.887 19.275", "Ga -3.032 -5.708 18.473", "O -4.551 -4.498 18.401", "O -1.512 -1.300 18.296", "O -6.070 -2.847 20.308", "Ga -7.589 -5.799 21.443", "Ga -6.070 -2.970 22.239", "O -4.551 -4.187 22.322", "O -4.551 -1.582 22.418", "O -6.070 -0.032 20.407", "Ga -3.031 -4.364 25.184", "Ga -1.512 -1.374 24.440", "O -3.032 -0.173 24.335", "O -3.032 -2.760 24.247", "O -7.589 -4.332 26.208", "Ga -6.070 -1.461 27.446", "Ga -7.590 -4.358 28.115", "O -6.070 -5.621 28.319", "O -6.070 -3.098 28.342", "O -1.513 -1.475 26.392", "Au -7.518 -4.353 33.089", "Au -9.039 -5.806 35.085", "Au -1.443 -1.451 37.083", "Au -4.479 -1.449 33.080", "Au -6.000 -2.901 35.086", "Au -7.520 -4.355 37.087", "Au -9.034 -5.802 31.125", "Au -5.995 -2.901 31.126", "Ga -6.070 -4.364 25.184", "Ga -4.551 -1.374 24.440", "O -6.070 -0.173 24.335", "O -6.070 -2.760 24.247", "O -4.551 -4.332 26.208", "Ga -3.032 -1.461 27.446", "Ga -4.551 -4.358 28.115", "O -3.032 -5.621 28.319", "O -3.032 -3.098 28.342", "O -4.551 -1.475 26.392", "Au -4.480 -4.353 33.089", "Au -6.000 -5.806 35.085", "Au -4.481 -1.451 37.083", "Au -1.441 -1.449 33.080", "Au -2.962 -2.901 35.086", "Au -4.481 -4.355 37.087", "Au -5.995 -5.802 31.125", "Au -2.957 -2.901 31.126", "Au -2.962 -0.001 39.084", "Au -4.481 -1.453 41.087", "Au -6.002 -2.907 43.080", "Au -7.528 -4.367 45.077", "Au -6.000 -0.001 39.084", "Au -1.443 -1.453 41.087", "Au -2.963 -2.907 43.080", "Au -4.490 -4.367 45.077", "Au -6.000 -2.902 39.085", "Au -7.520 -4.357 41.084", "Au -6.002 -0.003 43.080", "Au -1.451 -1.464 45.077", "Au -2.962 -2.902 39.085", "Au -4.481 -4.357 41.084", "Au -2.963 -0.003 43.080", "Au -4.490 -1.464 45.077"], "doped": ["Ga -4.551 -5.758 7.451", "Ga -3.031 -2.862 6.842", "O -4.551 -1.605 6.593", "O -4.551 -4.112 6.573", "O -3.031 -5.745 8.513", "Ga -1.513 -2.814 9.752", "Ga -6.161 -1.360 13.474", "Ga -6.097 0.007 10.470", "Ga -7.661 -4.195 12.676", "O -4.574 -1.195 10.589", "O -3.108 -2.970 12.588", "O -7.629 -4.423 10.673", "O -3.091 -5.577 12.500", "O -4.644 -1.297 14.510", "O -3.031 -2.885 8.735", "Ga -6.172 -4.214 15.639", "Ga -4.672 -1.394 16.448", "O -3.149 -2.604 16.518", "O -3.166 0.009 16.621", "O -7.690 -4.276 14.608", "Ga -7.589 -5.758 7.451", "Ga -6.070 -2.861 6.842", "O -1.512 -1.605 6.593", "O -7.589 -4.112 6.573", "O -6.070 -5.745 8.513", "Ga -4.552 -2.814 9.752", "Ga -3.123 -1.360 13.474", "Ga -3.059 0.007 10.470", "Ga -4.623 -4.195 12.676", "O -1.535 -1.195 10.589", "O -6.147 -2.970 12.588", "O -4.590 -4.423 10.673", "O -6.129 -5.577 12.500", "O -1.605 -1.297 14.510", "O -6.070 -2.885 8.735", "Ga -3.134 -4.213 15.639", "Ga -1.633 -1.394 16.448", "O -6.187 -2.604 16.518", "O -6.205 0.010 16.620", "O -4.652 -4.276 14.608", "Ga -4.739 -2.737 19.438", "Ga -6.238 -5.560 18.616", "O -7.760 -4.346 18.553", "O -4.705 -1.155 18.447", "O -3.220 -2.671 20.469", "Ga -4.748 -5.596 21.579", "Ga -3.248 -2.783 22.405", "O -7.804 -3.987 22.463", "O -1.736 -1.368 22.574", "O -3.227 0.145 20.551", "Ga -1.697 -2.737 19.439", "Ga -3.199 -5.558 18.615", "O -4.723 -4.346 18.553", "O -1.666 -1.155 18.447", "O -6.258 -2.674 20.474", "Ga -7.786 -5.595 21.580", "Ga -6.285 -2.785 22.420", "O -4.760 -3.989 22.464", "O -4.786 -1.367 22.574", "O -6.265 0.148 20.550", "Ga -3.321 -4.079 25.434", "Ga -1.788 -1.112 24.547", "O -3.298 0.109 24.478", "O -3.283 -2.530 24.396", "O -7.869 -4.082 26.453", "Ga -6.369 -1.021 27.353", "Ga -7.947 -4.148 28.412", "O -6.387 -5.309 28.437", "F -6.446 -2.632 28.320", "O -1.853 -1.211 26.479", "Au -7.069 -4.764 33.083", "Au -8.694 -6.136 35.085", "Au -1.181 -1.699 37.069", "Au -4.033 -1.896 33.044", "Au -5.638 -3.232 35.062", "Au -7.257 -4.596 37.074", "Au -8.539 -6.289 31.139", "Au -5.389 -3.426 30.963", "Ga -6.337 -4.122 25.437", "Ga -4.803 -1.110 24.551", "O -6.340 0.092 24.561", "O -6.315 -2.537 24.421", "O -4.831 -4.079 26.491", "Ga -3.326 -1.174 27.604", "Ga -4.788 -4.151 28.512", "O -3.326 -5.427 28.492", "O -3.320 -2.815 28.440", "O -4.801 -1.225 26.489", "Au -4.019 -4.753 33.069", "Au -5.654 -6.134 35.073", "Au -4.216 -1.699 37.071", "Au -0.986 -1.878 33.064", "Au -2.605 -3.226 35.068", "Au -4.222 -4.594 37.080", "Au -5.502 -6.285 31.145", "Au -2.291 -3.408 31.001", "Au -2.794 -0.163 39.078", "Au -4.400 -1.531 41.078", "Au -6.002 -2.907 43.080", "Au -7.528 -4.367 45.077", "Au -5.833 -0.162 39.078", "Au -1.361 -1.530 41.082", "Au -2.963 -2.907 43.080", "Au -4.490 -4.367 45.077", "Au -5.827 -3.061 39.077", "Au -7.434 -4.437 41.078", "Au -6.002 -0.003 43.080", "Au -1.451 -1.464 45.077", "Au -2.785 -3.064 39.080", "Au -4.398 -4.434 41.078", "Au -2.963 -0.003 43.080", "Au -4.490 -1.464 45.077"]}, "notes_on_the_results": {"warnings": ["On some of the other sites r²SCAN's Fermi level reaches a band edge, which limits their shifts.", "In r²SCAN the segregation energy from β-Ga₂O₃ changes by +0.61 eV at the lower density, so the main value isn't a lone dopant's."]}, "run_times": ["r²SCAN relaxation in our DFT code, 42 runs (112 atoms): 170 to 792 s each on 16 vCPUs (AMD EPYC).", "search of the dopant's sites with the learned potential PET-MAD (112 atoms): 196 s on 16 vCPUs (Intel Xeon).", "r²SCAN single point in our DFT code, 20 runs (112 atoms): 158 to 520 s each on 16 vCPUs (AMD EPYC).", "HSE06 single point in our DFT code, 4 runs (112 atoms): 339 to 683 s each on 60 vCPUs (AMD EPYC, Intel Xeon).", "HSE06 single point in our DFT code, 4 runs (112 atoms): 271 to 321 s each on 32 vCPUs (AMD EPYC).", "r²SCAN relaxation in our DFT code, 3 runs (448 atoms): 369 to 3,307 s each on 32 vCPUs (AMD EPYC).", "r²SCAN single point in our DFT code, 3 runs (448 atoms): 421 to 1,460 s each on 32 vCPUs (AMD EPYC).", "r²SCAN band edges of a bulk crystal in our DFT code, 2 runs (10 atoms): 10 to 37 s each on 16 vCPUs (AMD EPYC).", "HSE06 band edges of a bulk crystal in our DFT code (10 atoms): 34 s on 16 vCPUs (AMD EPYC)."]}